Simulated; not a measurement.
{"formula": "PbTcO4", "space_group": "P2_1/c", "property": "orbital make-up of the electronic states", "method": {"name": "r²SCAN, with Löwdin's projections of the states", "program": "our DFT code", "known_error": "In our tests on 61 crystals, our DFT code and VASP agreed within 0.05 eV on a centre and 1 point on a share nine times in ten, but another choice of orbitals often changes a share by 10 to 60% of itself, and typically moves a centre by 0.1 eV, or by 0.3 for an early metal's d and 0.7 for a metal's p."}, "notes": ["Our DFT code projects the states on free atoms' orbitals, made orthogonal by Löwdin's method, and our own script averages over energy, so counts and shares are approximate.", "A shell's centre is the mean energy of the middle 80% of its filled states, over all its element's atoms, and its marks are the means around their 10% and 90% points. Its count includes its share of the bonds, so a formally empty shell has one too.", "What a shell has below the lowest energy that is counted, as in the 2s bands of N, O and F, is left out, so its count can be short.", "Energies are from the Fermi level, and states are counted down to −12 eV, or −17 for Pb 6s. A shell may have gaps between its marks, so its centre is a mean and needn't be a level. Weight in a distant band can pull a mark far out, and the centre too.", "Densities of states are of both spins, and are converged to about 5%, except beside narrow peaks and in dips. Those at the Fermi level are averaged over about 0.1 eV, so beside a steep edge they take in its tail.", "The rest of the states lies in shells that aren't named, such as most elements' outer s, or in no orbital, as between the atoms. Most metals' empty p shells aren't projected on, so their neighbours' counts and shares take in part of that weight.", "These states are calculated without spin–orbit coupling, which would split Pb 6p.", "The remaining notes are on the crystal's structure and ground state.", "Without a U, r²SCAN can turn an insulating oxide or halide with moments into a metal.", "r²SCAN can give a metal moments that are too large, or that the real one lacks, and can choose the wrong order."], "caution": "The crystal's structure or ground state is in some doubt; see the notes after the results.", "values": {"filled_shells": {"Pb 6s": {"electrons_per_atom": 1.8, "centre_eV": -7.27, "lower_mark_eV": -9.3, "upper_mark_eV": -2.8}, "Pb 6p": {"electrons_per_atom": 0.8, "centre_eV": -5.55, "lower_mark_eV": -7.5, "upper_mark_eV": -2.4}, "Tc 4d": {"electrons_per_atom": 4.4, "centre_eV": -6.27, "lower_mark_eV": -7.7, "upper_mark_eV": -1.8}, "O 2p": {"electrons_per_atom": 4.8, "centre_eV": -4.81, "lower_mark_eV": -7.4, "upper_mark_eV": -3.1}}, "states_at_the_fermi_level_per_eV_per_atom": 0.14, "mean_states_per_eV_per_atom_in_ranges_from_the_fermi_level": {"−1.5 to 0 eV": 0.11, "−0.3 to 0 eV": 0.27, "0 to 0.3 eV": 0.17, "0 to 1.5 eV": 0.34}, "shares_at_the_fermi_level_percent": {"Tc 4d": 48, "O 2p": 44, "Pb 6p": 4, "Pb 6s": 1, "the rest": 3}, "states_at_the_fermi_level_per_eV_per_atom_of_its_element": {"Pb 6s": 0.009, "Pb 6p": 0.036, "Tc 4d": 0.4, "O 2p": 0.091}}, "structure": {"cell": {"a": 6.392, "b": 7.661, "c": 9.728, "beta": 130.21}, "sites": [["Pb", "4e", 0.049, 0.0686, 0.3201], ["Tc", "4e", 0.4268, 0.6715, 0.6858], ["O", "4e", 0.2513, 0.5247, 0.5036], ["O", "4e", 0.3007, 0.6121, 0.1145], ["O", "4e", 0.2315, 0.1931, 0.7292], ["O", "4e", 0.331, 0.6395, 0.8202]], "relaxed_in": "r²SCAN", "starting_structure": "a calculated one from the Alexandria database"}, "ground_state": {"method": "r²SCAN", "program": "our DFT code", "energy_above_hull_meV_per_atom": 65, "magnetic_order": "ferromagnetic", "kind_of_order_is_decided_in_this_method": false}, "notes_on_the_results": {"notes": ["Within 1.5 eV of the Fermi level the density of states, per eV and atom and averaged over about 0.1 eV, is highest (0.59) at +0.90 eV. It stays above half of that from +0.28 to +1.28 eV. Unaveraged, it is under 0.002, as in a gap or a very light band, from about −2.02 to −0.62 eV.", "The remaining notes are on the crystal's structure and ground state.", "The magnetic order is undecided, since the lowest states are too close to rank with confidence."]}, "run_times": {"this_property": ["Our DFT code, r²SCAN single point with density of states (24 atoms, 150 k-points, 891-point k-mesh for the density of states, spin-polarised): 3.8 min on 16 vCPUs (Intel Xeon)."]}}